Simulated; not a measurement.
{"formula": "SrCr2SnO6", "space_group": "R3", "property": "piezoelectric response", "method": {"name": "r²SCAN+U (U = 1 eV on Cr), from the Berry phases and stresses of strained cells, the Born charges and the vibrations at Γ, at 0 K, with those charges from Berry phases, and with the electronic permittivity in HSE06, in its magnetic order", "program": "dft", "known_error": "In our tests of r²SCAN on three crystals like wurtzite, d₃₃ was 2 to 20% from the measured one, and a soft crystal's coefficients, or those whose electrons' and atoms' parts largely cancel, can be much further off; none of those tests was on a magnet."}, "notes": ["Perturbation theory here doesn't take r²SCAN with spin, so the electronic permittivity, on which k² and g rest in part, is HSE06's. In our tests HSE06's electronic permittivity was 5% below the measured one in MnO, and 7 to 25% below PBEsol+U's in four oxides.", "The coefficients are the independent ones of one domain, in Voigt's notation, with x along a and y in the plane of a and b. e is for a held strain, and d for a free crystal. Both change sign in the inverted crystal.", "The values leave out spin–orbit coupling.", "The remaining notes are on the crystal's structure and ground state.", "In our tests on oxides, the gap in r²SCAN with a U missed measured ones by 0.5 eV on average, and was about as often too wide as too narrow.", "r²SCAN+U can choose the wrong magnetic order, or give one to a crystal that really has none."], "structure": {"cell": {"a": 5.349, "c": 13.913}, "sites": [["Sr", "3a", 0, 0, 0], ["Cr", "3a", 0, 0, 0.2347], ["Cr", "3a", 0, 0, 0.7384], ["Sn", "3a", 0, 0, 0.5318], ["O", "9b", 0.0336, 0.3331, 0.8151], ["O", "9b", 0.1134, 0.7613, 0.3072]], "relaxed_in": "r²SCAN+U (U = 1 eV on Cr)", "starting_structure": "a calculated one from the Alexandria database"}, "values": {"largest_longitudinal_e_C_per_m2": 1.49, "largest_longitudinal_d_pC_per_N": 7.2, "largest_shear_d_pC_per_N": 8.2, "size_of_hydrostatic_d_pC_per_N": 5.0, "largest_longitudinal_g_mV_m_per_N": 54.7, "largest_thickness_coupling_k2_percent": 7.1, "largest_shear_thickness_coupling_k2_percent": 5.0, "largest_clamped_film_e31f_C_per_m2": 0.85, "largest_harvesting_figure_GPa": 7.2, "e_C_per_m2": {"e11": -0.56, "e14": 0.02, "e15": 0.15, "e22": -0.15, "e31": 0.24, "e33": 1.49}, "d_pC_per_N": {"d11": -3.2, "d14": 0.2, "d15": 2.3, "d22": -0.8, "d31": -1.1, "d33": 7.2}, "elastic_constants_GPa": {"C11": 319, "C12": 136, "C13": 103, "C33": 237, "C44": 91.2, "C14": -2.5, "C15": 7.7}}, "ground_state": {"method": "r²SCAN+U", "program": "dft", "energy_above_hull_meV_per_atom": 97, "magnetic_order": "antiferromagnetic"}, "notes_on_the_results": {"notes": ["The longitudinal e is largest in size along c, at +1.49 C/m². Of that, +0.04 comes from the electrons with the atoms held, and +1.45 from the atoms' shifts.", "A plate's most nearly longitudinal thickness vibration has a coupling k² of up to 7.1%, with the plate's normal along c. Along it, the static permittivity with the cell held is 13.8, and the stiffness against stretching is 237 GPa. A shear thickness vibration's k² is up to 5.0%, with the normal along (x, y, z) = (−0.28, 0.61, 0.74). Its motion is along (x, y, z) = (0.25, −0.61, 0.75), with an e of 0.70 C/m² in size and a stiffness at zero field of 84.9 GPa. The static permittivity along that normal is 12.6.", "In a film that its substrate holds in the plane, the transverse coefficient e₃₁,f, which is the charge on its faces for a stretch in the plane, is up to 0.85 C/m² in size, with the film's normal along (x, y, z) = (0.57, 0.82, 0.00). With that normal, e₃₁,f is −0.85 C/m² for a stretch along (x, y, z) = (0.82, −0.57, 0.03), against −0.19 for one across that. Of the −0.85, −0.25 comes from the electrons with the atoms held, and −0.60 from the atoms' shifts, to which the vibration at 468 cm⁻¹ (90% O, by kinetic energy) gives −0.35. The harvesting figure e₃₁,f²/ε is up to 7.2 GPa, with the normal along (x, y, z) = (0.57, 0.82, −0.05), where the film's relative permittivity is 11.4.", "In size, the largest longitudinal d is 7.2 pC/N, along c. The largest voltage coefficient g of a plate with electrodes on its faces, which is d over the free crystal's permittivity, both along its normal, is 54.7 mV m/N, along c. The largest shear coefficient of any cut is 8.2 pC/N in size, with the field along (x, y, z) = (−0.30, 0.63, 0.71), and the shear in a plane that contains the field. The hydrostatic coefficient, which is the polarisation that an equal pressure on all sides gives, is 5.0 pC/N in size. For a field along the polar axis, in whichever sense gives the larger result, the least of the three principal strain coefficients is −1.1 pC/N.", "For comparison, the crystal was relaxed again and calculated wholly in PBEsol, with a U of 2.8 eV on Cr. Its volume there is 0.8% smaller. Its gap on the k-mesh is then 1.86 eV. That gives a largest longitudinal e of 1.51 C/m² and d of 8.2 pC/N. That relaxation, and any run in PBEsol with phonons or Berry phases, count in this record's times, but not in its values."]}, "run_times": {"this_property": ["r²SCAN+U finite-difference Γ-point phonons with their ground state (20 atoms, 64 k-points, spin-polarised): 3.0 min on 16 vCPUs (AMD EPYC).", "r²SCAN+U single point with Berry-phase polarisation, 26 runs (20 atoms, spin-polarised): from 17 s (5×5×5 k-mesh) to 2.0 min (6×6×6 k-mesh) on 16 vCPUs (Intel Xeon), summing to 27 min.", "HSE06 single point (20 atoms, 25 k-points, spin-polarised): 47 s on 16 vCPUs (Intel Xeon).", "HSE06 DFPT permittivity and Born charges with their ground state (20 atoms, 25 k-points, further k-points of its own for the field's response, spin-polarised): 3.7 min on 32 vCPUs (Intel Xeon).", "PBEsol+U single point (20 atoms, 49 k-points, spin-polarised): 13 s on 4 vCPUs (AMD EPYC).", "PBEsol+U single point (20 atoms, 196 k-points, spin-polarised): 12 s on 16 vCPUs (AMD EPYC).", "PBEsol+U relaxation (20 atoms, 49 k-points, spin-polarised, 6 steps): 13 s on 16 vCPUs (AMD EPYC).", "PBEsol+U single point with band energies, 2 runs (20 atoms, 196 k-points, spin-polarised): 15 s (bands at 10 k-points) and 22 s (bands at 47 k-points) on 16 vCPUs (AMD EPYC).", "PBEsol+U DFPT Γ-point phonons, permittivity and Born charges with their ground state (20 atoms, 64 k-points, further k-points of its own for the field's response, spin-polarised): 3.4 min on 16 vCPUs (Intel Xeon).", "PBEsol+U single point with Berry-phase polarisation (20 atoms, 5×5×5 k-mesh, spin-polarised): 21 s on 4 vCPUs (Intel Xeon).", "PBEsol+U single point with Berry-phase polarisation, 4 runs (20 atoms, 5×5×5 k-mesh, spin-polarised): 15 to 31 s each on 16 vCPUs (Intel Xeon), summing to 86 s.", "Together these used 12 vCPU-hours."]}}